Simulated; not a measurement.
{"fragment": "SiOC(CH3)(CHC(CH3)(O))", "formula": "SiC5H7O2", "face": "Ru(10-15)", "about": "Part of a network of reactions for the thermal atomic layer deposition of Ru on itself. The slab was cut from the crystal at rev-vdW-DF2's lattice (a = 2.711, c = 4.276 Å), and is 7.2 Å thick, with its lowest 50% of atoms held. It has narrow (0001) terraces, between steps of both close-packed sorts. In rev-vdW-DF2's tests of this slab with Cl, CO and an adatom, a finer k-mesh than the energies' moved an energy of adsorption by up to 0.01 eV (0.6%), a wider cell (where the site was the same) by 0.01 eV (0.6%), and more held layers by 0.13 eV (7.0%), where the percentages are of those energies' mean size.", "method": "Plane-wave PAW DFT. rev-vdW-DF2 made the structures and vibrations, from starts that learned potentials proposed, and r²SCAN+rVV10, optB88-vdW and RPBE are single points on those structures. optB88-vdW is close kin to rev-vdW-DF2, so their agreement shows little, and RPBE has no dispersion, so it binds large fragments too weakly. A star marks what is adsorbed. Each fragment is alone in its cell on a clean face, where a film that grows is crowded and rough. Energies are electronic, with no zero-point energy unless they say so. The slab is Ru80, with its lowest 40 atoms held, in a cell of 1.35 nm² by 25 Å, with a dipole correction. Its k-mesh is 2×2 shifted for structures and 3×3 for energies, which are extrapolated from a Gaussian smearing of 0.2 eV. Each energy had a search for lower electronic states. rev-vdW-DF2's also tested for a magnet, and the other methods have spin only where it found one. Free molecules and solids were relaxed in rev-vdW-DF2 too, in cells and meshes of their own, and each method has one cutoff for them and the slab. Atoms count as bonded within 1.22 times the sum of their covalent radii plus 0.1 Å, and hollows of different stacking aren't told apart. Wavenumbers are with the slab held still, so by the reduced mass the stretch of a bond to one of its atoms is too low, by up to about half where that atom is much the lighter.", "search": "The learned potential PET-MAD relaxed 112 starts, which were made by docking it at random sites. It then tried 96 changes to the lowest. Another learned potential relaxed 144 more starts. DFT relaxed 5 of the proposed structures.", "known_errors": ["Against 9 binding energies of H, O and small molecules on Ru, Rh and Ir, derived from measurements, the mean absolute error was 0.33 eV (29% of the mean size) in rev-vdW-DF2, 0.49 (43%) in r²SCAN+rVV10, 0.33 (29%) in optB88-vdW and 0.29 (25%) in RPBE. In rev-vdW-DF2, all of them were too strong. RPBE's error is mostly that of NH₃ and two alkanes, which it binds too weakly or not at all. In rev-vdW-DF2, 7 differences between them of over 0.2 eV (0.61 on average) were 25% off, and 100% had the right sign. So rev-vdW-DF2 missed our pass mark (0.2 eV and 25%, with differences under 50% off and 85% right in sign). Trends between faces are barely tested. No measured case had a halogen, a precursor or a large ligand, or was on Mo or a compound.", "A random 75 early fragments were searched again, about three times as hard and from another seed. In rev-vdW-DF2 that found a state over 0.1 eV lower (3% of a mean formation energy) in 6 of them, by at most 0.8 eV. The larger ones among them had had about 50 to 65 starts on PET-MAD, where later ones have 112."], "first_starts_that_became_something_else_on_PET-MAD": {"cyclo[C(CH3)(CHC(CH3)(O))OSi]*": 15, "acac* + Si*": 8, "cyclo[C(CH3)CHC(CH3)OSiO]*": 7, "cyclo[C(CH3)CC(CH3)OSiO]* + H*": 1, "others": 4}, "formation_energy_eV": {"reaction": "5 CH4(g) + 2 H2O(g) + SiH4(g) → SiOC(CH3)(CHC(CH3)(O))* + 10.5 H2(g)", "rev-vdW-DF2": 0.8, "r²SCAN+rVV10": 1.06, "optB88-vdW": 0.89, "RPBE": 3.7, "range": "2.90 eV, 180% of their mean size (0.26 eV without RPBE)", "signs": "agree"}, "in_rev-vdW-DF2": {"bonded": "C to 1 Ru (×3); O to 1 Ru (×2); Si to 5 Ru", "bonds_to_the_slab_Å": {"C5–Ru(s)": [2.34], "O6–Ru(s)": [1.97], "C7–Ru(s)": [2.19], "C9–Ru(s)": [2.24], "O14–Ru(s)": [2.29], "Si15–Ru(s)": [2.41, 2.44, 2.46, 2.52, 2.78]}, "own_bonds_Å": {"C1–C5": 1.51, "C5–O6": 1.35, "C5–C7": 1.43, "C7–C9": 1.5, "C9–C10": 1.51, "C9–O14": 1.49, "O14–Si15": 1.74}, "bader_charge_e": -0.42, "bader_charges_e": {"C1": 0.02, "C5": 0.52, "O6": -1.02, "C7": -0.12, "C9": 0.24, "C10": 0.02, "O14": -1.24, "Si15": 0.99}, "work_function_eV": {"clean": 4.87, "with_it": 4.62}, "d_band_centre_of_the_bonded_atoms_when_clean_eV": -1.44, "largest_move_of_a_slab_atom_Å": 0.11, "wavenumbers_cm-1": "76 108 127 141 170 190 200 250 263 266 276 308 314 346 424 448 498 543 589 649 701 777 855 898 984 987 1005 1031 1131 1159 1263 1334 1347 1385 1412 1413 1415 1435 2892 2925 2967 2991 3013 3018 3028", "poses_and_their_eV_above_it_on_the_structures_mesh": [["C to 1 Ru (×3); O to 1 Ru (×2); Si to 5 Ru", 0.0], ["C to 1 Ru (×3); O to 1 Ru; Si to 5 Ru", 0.04], ["C to 1 Ru (×3); O to 2 Ru; Si to 5 Ru", 0.09], ["C to 1 Ru (×3); O to 2 Ru; Si to 5 Ru", 0.11]], "structure_Å": "C1 0.00 0.00 2.88; H2 -0.83 -0.60 2.46; H3 0.15 -0.32 3.92; H4 -0.28 1.06 2.87; C5 1.27 -0.26 2.10; O6 1.59 -1.56 1.96; C7 2.20 0.79 1.88; H8 2.03 1.73 2.42; C9 3.60 0.61 1.36; C10 4.53 -0.20 2.24; H11 4.13 -1.21 2.37; H12 4.62 0.28 3.23; H13 5.53 -0.28 1.79; O14 4.08 2.02 1.26; Si15 5.53 2.53 0.44; Ru(s) 1.00 0.82 0.05; Ru(s) 1.31 -1.91 0.04; Ru(s) 3.32 -0.26 -0.68; Ru(s) 3.01 2.39 -0.74; Ru(s) 5.40 1.20 -1.56; Ru(s) 5.08 3.99 -1.49; Ru(s) 7.66 1.48 -0.11; Ru(s) 7.35 4.19 -0.09"}, "run_times": ["a search for a fragment's poses with the learned potential PET-MAD (95 atoms): 803 s on 16 vCPUs (AMD EPYC).", "relaxations with a learned potential, and not DFT (95 atoms): 34 s on one shared H100.", "rev-vdW-DF2 relaxation of a slab, 6 runs (80 to 95 atoms): 45 to 437 s each on 16 vCPUs (AMD EPYC, Intel Xeon).", "rev-vdW-DF2 single point on a slab, with a search for lower electronic states, 4 runs (80 to 95 atoms): 31 to 578 s each on 16 vCPUs (AMD EPYC).", "r²SCAN+rVV10 single point on a slab, with a search for lower electronic states, 2 runs (80 to 95 atoms): 170 to 266 s each on 16 vCPUs (AMD EPYC).", "optB88-vdW single point on a slab, with a search for lower electronic states, 2 runs (80 to 95 atoms): 45 to 109 s each on 16 vCPUs (AMD EPYC, Intel Xeon).", "RPBE single point on a slab, with a search for lower electronic states, 2 runs (80 to 95 atoms): 39 to 83 s each on 16 vCPUs (AMD EPYC, Intel Xeon).", "rev-vdW-DF2 force constants of an adsorbate by finite differences in the DFT code, 3 runs (95 atoms): 660 to 857 s each on 16 vCPUs (AMD EPYC)."]}